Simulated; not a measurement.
{"formula": "LiCuCdF6", "space_group": "P-31c", "property": "refractive index and optical absorption", "method": {"name": "r²SCAN by independent particles, moved to HSE06's gap, without excitons, local fields, phonons or spin–orbit coupling", "program": "dft", "known_error": "We have no test on magnets, and in our tests on 54 other crystals with direct gaps over 1.2 eV, it missed the refractive index measured below the gap by 3% on average."}, "notes": ["In a magnet one shift for all transitions is crude, and those within an ion's own shell, which colour many such crystals, are missing.", "The onsets share the error of HSE06's gap. In our tests on 44 magnetic insulators of 3d metals, HSE06 missed the measured gap, mostly an edge of absorption, by 0.7 eV on average, and was usually too wide.", "Coordinates of k are in the reciprocal axes of the conventional cell.", "The remaining notes are on the crystal's structure and ground state.", "r²SCAN can choose the wrong magnetic order, or give one to a crystal that really has none."], "caution": "The crystal's structure or ground state is in some doubt; see the notes after the results.", "values": {"refractive_index_at_long_wavelengths": 1.65, "electronic_permittivity": 2.73, "refractive_index_at_589_nm": 1.7, "refractive_index_at_589_nm_by_polarisation": {"across c": 1.7, "along c": 1.69}, "birefringence_at_long_wavelengths": 0.009, "birefringence_at_589_nm": 0.009, "abbe_number": 17, "onset_of_direct_absorption_at_1_per_μm_eV": 3.82, "onset_above_band_gap_eV": 0.04, "onset_of_direct_absorption_at_10_per_μm_eV": 3.9, "direct_absorption_at_589_nm_per_μm": 0, "efficiency_of_an_ideal_solar_cell_0.5_μm_thick_by_direct_absorption_percent": 0.2}, "structure": {"cell": {"a": 5.038, "c": 9.539}, "sites": [["Li", "2c", "1/3", "2/3", 0.25], ["Cu", "2d", "2/3", "1/3", 0.25], ["Cd", "2b", 0, 0, 0], ["F", "12i", 0.0153, 0.3653, 0.6387]], "relaxed_in": "r²SCAN", "starting_structure": "a calculated one from the Alexandria database"}, "ground_state": {"method": "r²SCAN", "program": "dft", "energy_above_hull_meV_per_atom": 0, "magnetic_order": "antiferromagnetic"}, "notes_on_the_results": {"notes": ["Every transition is moved up by 1.77 eV, which makes the least direct gap 3.80 eV, as in HSE06. That is also its band gap, to within 0.02 eV.", "The transition across r²SCAN's least direct gap, at a point near k = (0.34, 0.31, 0.18), is weak: its Kane energy 2|p|²/m is 0.02 eV, as a mean over polarisations (0.03 across c and 0.00 along c). No transition at that point up to 3.0 eV higher has a mean Kane energy of 1 eV.", "The polarisations' onsets lie close together: their spread, from where one reaches 1 per μm to where all do, is 0.03 eV.", "Up to 11 eV, the mean ε₂, smoothed by 0.1 eV, has 5 peaks, of which the lowest in energy and the most prominent are 1.6 at 4.0 eV, 2.4 at 4.5 eV, 2.5 at 5.1 eV and 3.0 at 6.4 eV.", "The remaining notes are on the crystal's structure and ground state.", "Without a U, the gap in r²SCAN of a compound with moments on an open d shell can be several times too narrow."]}, "run_times": {"this_property": ["HSE06 single point with band energies (18 atoms, 48 k-points, bands at 3 k-points, spin-polarised): 2.2 min on 16 vCPUs (Intel Xeon).", "r²SCAN single point with independent-particle optics (18 atoms, 256 k-points, 133 bands, k·p interpolation between the k-points, spin-polarised): 50 s on 16 vCPUs (Intel Xeon).", "r²SCAN single point with independent-particle optics (18 atoms, 256 k-points, 1 k-point for the optics, 25 empty bands, spin-polarised): 41 s on 16 vCPUs (Intel Xeon).", "Together these used 59 vCPU-minutes."]}}